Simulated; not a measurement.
{"formula": "BaBe2N2", "space_group": "I4/mcm", "property": "orbital make-up of the electronic states", "method": {"name": "r²SCAN, with Löwdin's projections of the states", "program": "our DFT code", "known_error": "In our tests on 61 crystals, our DFT code and VASP agreed within 0.05 eV on a centre and 1 point on a share nine times in ten, but another choice of orbitals often changes a share by 10 to 60% of itself, and typically moves a centre by 0.1 eV, or by 0.3 for an early metal's d and 0.7 for a metal's p."}, "notes": ["Our DFT code projects the states on free atoms' orbitals, made orthogonal by Löwdin's method, and our own script averages over energy, so counts and shares are approximate.", "A shell's centre is the mean energy of the middle 80% of its filled states, over all its element's atoms, and its marks are the means around their 10% and 90% points. Its count includes its share of the bonds, so a formally empty shell has one too.", "What a shell has below the lowest energy that is counted, as in the 2s bands of N, O and F, is left out, so its count can be short.", "Energies are from the valence-band top, and states are counted down to −12 eV, or −17 for Ba 5p. A shell may have gaps between its marks, so its centre is a mean and needn't be a level. Weight in a distant band can pull a mark far out, and the centre too.", "The shares of the highest filled and the lowest empty state are means over any states that are degenerate with them. Those within 0.3 eV can differ, since a flatter band nearby can outweigh that state.", "The rest of the states lies in shells that aren't named, such as most elements' outer s, or in no orbital, as between the atoms. Most metals' empty p shells aren't projected on, so their neighbours' counts and shares take in part of that weight.", "The empty d shell of Ba is projected on for the shares, and not for the counts.", "The d shell of Ba is wide enough to take in part of the neighbours' states, so its weight in the filled states can be too high.", "These states are calculated without spin–orbit coupling, which would split Ba 5p.", "The remaining notes are on the crystal's structure and ground state.", "The gap in r²SCAN is typically 20 to 30% too narrow, by our tests."], "structure": {"cell": {"a": 5.645, "c": 8.434}, "sites": [["Ba", "4a", 0, 0, 0.25], ["Be", "8h", 0.1283, 0.6283, 0], ["N", "8h", 0.3337, 0.8337, 0]], "relaxed_in": "r²SCAN", "starting_structure": "a calculated one from the Materials Project"}, "values": {"filled_shells": {"Ba 5p": {"electrons_per_atom": 5.9, "centre_eV": -11.89, "lower_mark_eV": -13.1, "upper_mark_eV": -10.3}, "N 2p": {"electrons_per_atom": 4.4, "centre_eV": -1.95, "lower_mark_eV": -4.5, "upper_mark_eV": -0.5}}, "shares_within_0.3_eV_of_the_valence_band_top_percent": {"N 2p": 87, "Ba 5d": 2, "the rest": 11}, "shares_within_0.3_eV_of_the_conduction_band_bottom_percent": {"Ba 5d": 62, "N 2p": 6, "the rest": 32}, "shares_of_the_highest_filled_state_percent": {"N 2p": 87, "Ba 5d": 1, "the rest": 11}, "shares_of_the_lowest_empty_state_percent": {"Ba 5d": 66, "N 2p": 5, "the rest": 30}}, "ground_state": {"method": "r²SCAN", "program": "our DFT code", "energy_above_hull_meV_per_atom": 0, "magnetic_order": "none"}, "notes_on_the_results": {"notes": ["The highest energy at which Ba 5p holds most of the states is −10.98 eV, and the next band begins 5.90 eV above that."]}, "run_times": {"this_property": ["Our DFT code, r²SCAN single point with density of states, 2 runs (10 atoms, 6×6×6 k-mesh, 13×13×13 k-mesh for the density of states): 6 to 8 s each on 16 vCPUs (AMD EPYC).", "Of these, the runs added for the analysis of the shells (methods run: r²SCAN) used 2.1 vCPU-minutes.", "Of these, the runs added for the analysis of the band edges (methods run: r²SCAN) used 96 vCPU-seconds.", "A calculation may also rest on runs that weren't added for it."]}}